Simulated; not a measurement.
{"formula": "HgAsP", "space_group": "P-1", "property": "relaxed structure and formation energy", "method": {"name": "r²SCAN+rVV10", "program": "dft"}, "notes": ["The values with spin–orbit coupling rest on a further run, with no atom moved. All the others leave it out.", "The hull is built from a list of measured and predicted phases of these elements, in the same method. Most of those were relaxed by a learned potential and then loosely by DFT, which in a few left the potential's cell as it was.", "The states at the Fermi level are averaged over about 0.1 eV.", "Our list of phases has no other structure of this formula, so none was compared."], "caution": "Some of these results are doubtful; see the notes after them.", "structure": {"cell": {"a": 4.407, "b": 4.449, "c": 7.696, "alpha": 68.12, "beta": 92.12, "gamma": 77.87}, "sites": [["Hg", "2i", 0.2312, 0.2387, -0.0104], ["As", "2i", 0.45, 0.7461, 0.6295], ["P", "2i", 0.1281, 0.66, 0.3988]], "relaxed_in": "r²SCAN+rVV10", "before_relaxation": {"source": "a calculated one from the Alexandria database", "space_group": "P-1", "cell": {"a": 4.478, "b": 4.539, "c": 8.147, "alpha": 82.6, "beta": 83.26, "gamma": 77.88}, "sites": [["Hg", "2i", 0.1844, 0.1848, 0.0853], ["As", "2i", 0.4004, 0.8115, 0.61], ["P", "2i", 0.1633, 0.6035, 0.4091]]}}, "values": {"formation_energy_eV_per_atom": 0.105, "energy_above_hull_meV_per_atom": 105, "cohesive_energy_eV_per_atom": 2.34, "band_gap_eV": 0.0, "states_at_fermi_level_per_eV_per_atom": 0.28, "unenhanced_sommerfeld_coefficient_mJ_per_K2_per_mol_of_atoms": 0.67, "density_g_per_cm3": 7.49, "volume_Å3_per_atom": 22.63, "magnetic_order": "none", "formation_energy_with_spin_orbit_eV_per_atom": 0.107, "band_gap_with_spin_orbit_eV": 0.0, "states_at_fermi_level_with_spin_orbit_per_eV_per_atom": 0.28, "dimensions_of_bonding": 3, "is_polar": false, "nearest_neighbours_Å": {"P–P": 2.21, "As–P": 2.38, "Hg–Hg": 2.78}, "neighbours": {"Hg": "3 Hg (1 at 2.78, 1 at 2.81 and 1 at 3.21 Å, the nearest two 168° apart), 1 P at 3.16 Å and 2 As at 3.19 and 3.23 Å [1 more P at 3.36 Å]", "As": "2 P at 2.38 and 2.42 Å, 1 As at 2.53 Å and 2 Hg at 3.19 and 3.23 Å", "P": "1 P at 2.21 Å, 2 As at 2.38 and 2.42 Å and 1 Hg at 3.16 Å"}, "lowest_mixture_of_other_formulas": [{"formula": "As", "share_of_atoms": 0.333}, {"formula": "Hg", "share_of_atoms": 0.333}, {"formula": "P", "share_of_atoms": 0.333}], "energy_above_that_mixture_meV_per_atom": 105}, "notes_on_the_results": {"notes": ["DFT reaches this structure both by itself and after a learned potential has taken the relaxation's first steps. No distortion of lower symmetry was looked for, except any that an order of spins or orbitals brings, so the crystal may be unstable against one.", "The crystal's relaxation moved far from the starting structure.", "The formation energy is relative to solid Hg, grey As and black P (measured enthalpies usually start from red P or else from white P, which lies higher).", "No lower state came from starting with parallel spins.", "Its electrons could fill whole bands, but these overlap the next by at least 1.76 eV."], "on_the_method": {"known_error": "On compounds with a large volume per atom in our tests, it missed measured formation enthalpies by 0.06 eV per atom and volumes by 1.7% on average. Its competing phases and elements may have used any of our builds. Put on one zero, their energies agreed within 0.13 meV per atom in nine of ten, but about one magnetic run in fifty ended in another state."}}, "run_times": {"relaxation_and_ground_state": ["The learned potential PET-MAD, first guess at the structure, which DFT may not use (6 atoms): 14 s on 4 vCPUs (AMD EPYC).", "r²SCAN+rVV10 single point, 3 runs (6 atoms): from 14 s (60 k-points, spin-polarised) to 19 s (256 k-points, light settings) on 4 vCPUs (AMD EPYC), summing to 48 s.", "r²SCAN+rVV10 single point, 2 runs (6 atoms, 256 k-points, spin-polarised, light settings): 9 to 10 s each on 16 vCPUs.", "r²SCAN+rVV10 relaxation, 6 runs (6 atoms): from 10 s (120 k-points, 6 steps) to 69 s (720 k-points, 9 steps) on 16 vCPUs (AMD EPYC), summing to 3.1 min.", "r²SCAN+rVV10 single point with band energies (6 atoms, 405 k-points, bands at 889 k-points): 18 s on 16 vCPUs (AMD EPYC).", "r²SCAN+rVV10 single point with density of states (6 atoms, 144 k-points, 1,152-point k-mesh for the density of states): 10 s on 16 vCPUs (AMD EPYC).", "r²SCAN+rVV10+SOC single point with density of states (6 atoms, 144 k-points, 1,152-point k-mesh for the density of states): 35 s on 16 vCPUs (AMD EPYC).", "Together these used 75 vCPU-minutes."]}}